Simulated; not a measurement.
{"property": "core-level binding energies and their shifts (XPS)", "surface": "bare Cu(111)", "species": "Sb(NMe2)3 (tris(dimethylamido)antimony), adsorbed whole. Its Sb is bonded to 2 Cu of the surface; 2 of its N are each bonded to 1 Cu of the surface.", "structure_from": "r²SCAN+rVV10 in our DFT code relaxed it, after a search with a learned potential. It's the lowest structure found in which the adsorbate stays whole, and its reactions, which may lead lower, weren't searched for. In that functional it lies at -2.04 eV from the clean slab and the free adsorbate.", "series": ["Core levels after adsorption of compounds of Sb on bare Cu(111), changing the ligands", "Core levels after adsorption of the compounds M(NMe2)3 on bare Cu(111), changing the central atom M", "Core levels after adsorption of Sb(NMe2)3 on the metals, nitrides and oxides that meet in selective deposition, changing the surface"], "slab": "The slab was cut from the bulk crystal, with 4 atomic layers. The lowest 2 are held at the bulk's places. Here its cell has 64 Cu, Sb, 6 C, 3 N and 18 H in all, on 0.88 nm², which makes 1.14 of the added species per nm².", "definition": "A binding energy is the energy that takes one electron out of that atom's core shell, with the other electrons relaxed and the nuclei held, as in the main line of an X-ray photoelectron spectrum (XPS). It counts from the Fermi level. For a shift from a gas, the clean face's work function is added. A shift is this line less the other, so that a positive one is a higher binding energy. Its initial-state part is the change in the depth of the shell's Kohn–Sham level without a hole, and its final-state part is the rest, which is negative where the hole is better screened. Satellites, multiplets and vibrations are left out.", "method": "Plane-wave PAW DFT in VASP 6.6.1, in r²SCAN, RPBE and PBEsol, all on that one structure, with a cutoff of 450 eV, real-space projectors, Gaussian smearing of 0.15 eV, a shifted 4×4 mesh, and the Coulomb kernel cut off across the vacuum. The PAW files are Cu, Sb_d_GW, C, N_GW and H. Each energy is the difference of two self-consistent total energies, with and without the hole (ΔSCF). The hole is spherical and has no spin, and the rest of the core is frozen. The runs have no spin. The electron goes to the Fermi level. Our own classical correction, for a charge and its mirror image with the calculated dipole, takes out the repulsion of the hole's periodic images. Charges are Bader's, from critic2, and count the hole's own. They're only a rough guide to a shift, since a hole makes its atom's basin swell, and the border between two atoms of one element moves easily. So a species' gain of Bader electrons overstates what the hole draws from the slab, most of all where its atom is bonded to the surface. A bond here is a distance within about 0.4 Å of the sum of two covalent radii.", "scale": "The calculation gives only differences, so each functional is made to match one measured line of each element, which no shift depends on: Sb 3d5/2 at 528.2 eV from the Fermi level in antimony (as given by the X-Ray Data Booklet); N 1s at 405.52 eV in NH3 gas (as given by Jana and Herbert, 2023); C 1s at 290.84 eV in CH4 gas (as given by Wang and Chong, 2025); Cu 2p3/2 at 932.7 eV from the Fermi level in copper (as given by the X-Ray Data Booklet).", "known_errors": "Our lab check was on faces of metals, clean and with atoms or small molecules. r²SCAN missed 19 measured shifts of the substrate's own top atoms by 0.07 eV on average, or 20% of their mean size (RPBE by 0.06 eV and PBEsol by 0.06 eV), and by 0.1 at most, and had the right sign in 15 of the 15 of 0.2 eV or more. It missed 34 binding energies by 0.20 eV on average, or 0.05% (RPBE by 0.26 eV and PBEsol by 0.27 eV), and by 0.7 at most. In a change of those from one species or surface to another it missed by 0.29 eV, or 23% of the changes' mean size. That met our own marks. It had no case like this one, with such a species on this sort of substrate, so these values' errors may be larger. The scale of Sb is set in a metallic crystal, and carries over to other materials less well. On such scales r²SCAN's binding energies of gases were off from measurements by -0.1 to +0.1 eV for Sn, -1.2 to -0.3 eV for Ti, -1.1 to -0.3 eV for Cr, +0.3 to +0.4 eV for Fe and +0.2 to +0.9 eV for Co (at most 0.3%), and no other element was tested. A distance between such a line and another element's has that error too, and shifts between like compounds should be surer. On the molecules by which we chose the PAW files, r²SCAN's shifts differed on average from those of all-electron PySCF, whose whole core relaxes, by 0.01 eV for Sb (0%; 3 molecules; 0.03 eV in the final-state part alone), 0.04 eV for N (1%; 8 molecules; 0.02 eV in the final-state part alone), 0.05 eV for C (1%; 10 molecules; 0.03 eV in the final-state part alone) and 0.09 eV for Cu (16%; 3 molecules; 0.10 eV in the final-state part alone). In tests on Al, Cu or Ru, a line moved by 0.02 eV on average and 0.07 at most with the holes twice as far apart, at the same coverage (6 holes, in PBEsol); by 0.01 eV on average and 0.02 at most with a finer k-mesh (6 holes, in PBEsol); by 0.04 eV on average and 0.14 at most with a cutoff of 600 eV and exact projectors (6 holes, in r²SCAN). At the top of a tall species the holes' distance moved one by 0.11 eV. No thicker slab of a metal was tested. No shift of a surface species from a free molecule was checked against measurements, and such a one also has the error of the face's vacuum level. The lines are for this coverage, and include the field of the species in the other cells. In three PBEsol tests outside metals, a quarter of the coverage moved a line by 0.14 to 0.37 eV, or 14 to 27% of the species' change to the vacuum level. A line also depends on its structure: bonds 0.02 Å shorter moved one molecule's Hf 4f by 0.22 eV.", "substrate": {"about": "Its own lines are of a hole in a supercell of 64 atoms of the bulk crystal, at the slab's calculated lattice. The scales' crystals have lattices of their own, so even a pure metal's line can differ a little from the one that sets its scale.", "binding_energy_eV": {"Cu 2p3/2": {"r²SCAN": 932.8, "RPBE": 932.81, "PBEsol": 932.81}}, "clean_face's_work_function_eV": {"r²SCAN": 4.85, "RPBE": 4.61, "PBEsol": 4.92}, "work_function_with_the_species_in_r²SCAN_eV": 3.84}, "lines": [{"line": "Sb 3d5/2", "atom": "Sb1", "which_is": "Sb in Sb(NMe2)3, bonded to 3 N, and to 2 Cu of the surface", "atoms_like_it_with_itself": 1, "bond_lengths_ang": {"N": [2.04, 2.36, 2.36], "surface Cu": [2.56, 2.63]}, "height_over_the_clean_face's_outermost_heavy_atom_ang": 2.2, "binding_energy_eV": {"r²SCAN": 527.91, "RPBE": 527.98, "PBEsol": 527.99}, "shifts": [{"from": "free Sb(NMe2)3's Sb bonded to 3 N", "eV": {"r²SCAN": -1.93, "RPBE": -2.02, "PBEsol": -1.76}, "initial-state_part_in_r²SCAN_eV": 0.89, "final-state_part_in_r²SCAN_eV": -2.82}], "in_r²SCAN": {"bader_charge_without_and_with_the_hole_e": [1.12, 1.04], "species'_gain_of_bader_electrons_with_the_hole": 0.97, "correction_for_the_hole's_images_already_included_eV": 0.0}}, {"line": "N 1s", "atom": "N2", "which_is": "N in Sb(NMe2)3, bonded to 2 C and Sb, and to Cu of the surface", "atoms_like_it_with_itself": 2, "bond_lengths_ang": {"C": [1.46, 1.46], "Sb": [2.36], "surface Cu": [2.02]}, "height_over_the_clean_face's_outermost_heavy_atom_ang": 2.2, "binding_energy_eV": {"r²SCAN": 397.42, "RPBE": 397.5, "PBEsol": 397.65}, "shifts": [{"from": "free Sb(NMe2)3's N bonded to 2 C and Sb", "eV": {"r²SCAN": -1.03, "RPBE": -1.13, "PBEsol": -0.92}, "initial-state_part_in_r²SCAN_eV": 1.53, "final-state_part_in_r²SCAN_eV": -2.56}], "in_r²SCAN": {"bader_charge_without_and_with_the_hole_e": [-1.18, -1.18], "species'_gain_of_bader_electrons_with_the_hole": 0.71, "correction_for_the_hole's_images_already_included_eV": -0.01}}, {"line": "C 1s", "atom": "C3", "which_is": "C in Sb(NMe2)3, bonded to 3 H and N", "atoms_like_it_with_itself": 6, "bond_lengths_ang": {"H": [1.09, 1.1, 1.1], "N": [1.46]}, "height_over_the_clean_face's_outermost_heavy_atom_ang": 2.8, "binding_energy_eV": {"r²SCAN": 284.95, "RPBE": 284.96, "PBEsol": 284.91}, "shifts": [{"from": "free Sb(NMe2)3's C bonded to 3 H and N", "eV": {"r²SCAN": -1.1, "RPBE": -1.26, "PBEsol": -1.08}, "initial-state_part_in_r²SCAN_eV": 1.08, "final-state_part_in_r²SCAN_eV": -2.18}], "in_r²SCAN": {"bader_charge_without_and_with_the_hole_e": [0.32, -0.77], "species'_gain_of_bader_electrons_with_the_hole": 0.61, "range_of_the_like_atoms'_initial-state_shifts_from_this_one_eV": [-0.15, 0.08], "correction_for_the_hole's_images_already_included_eV": -0.03}}, {"line": "N 1s", "atom": "N4", "which_is": "N in Sb(NMe2)3, bonded to 2 C and Sb", "atoms_like_it_with_itself": 1, "bond_lengths_ang": {"C": [1.44, 1.44], "Sb": [2.04]}, "height_over_the_clean_face's_outermost_heavy_atom_ang": 3.7, "binding_energy_eV": {"r²SCAN": 397.54, "RPBE": 397.57, "PBEsol": 397.71}, "shifts": [{"from": "free Sb(NMe2)3's N bonded to 2 C and Sb", "eV": {"r²SCAN": -0.94, "RPBE": -1.09, "PBEsol": -0.89}, "initial-state_part_in_r²SCAN_eV": 0.94, "final-state_part_in_r²SCAN_eV": -1.88}], "in_r²SCAN": {"bader_charge_without_and_with_the_hole_e": [-1.3, -1.19], "species'_gain_of_bader_electrons_with_the_hole": 0.74, "correction_for_the_hole's_images_already_included_eV": -0.08}}, {"line": "Cu 2p3/2", "atom": "Cu5", "which_is": "surface Cu bonded to 9 Cu, and to Sb of the species", "atoms_like_it_with_itself": 2, "bond_lengths_ang": {"Cu": "2.47 to 2.62", "species Sb": [2.63]}, "height_over_the_clean_face's_outermost_heavy_atom_ang": 0.0, "binding_energy_eV": {"r²SCAN": 932.78, "RPBE": 932.79, "PBEsol": 932.78}, "shifts": [{"from": "the substrate's own line", "eV": {"r²SCAN": -0.02, "RPBE": -0.02, "PBEsol": -0.03}, "initial-state_part_in_r²SCAN_eV": -0.14, "final-state_part_in_r²SCAN_eV": 0.12}], "in_r²SCAN": {"bader_charge_without_and_with_the_hole_e": [-0.04, 0.46], "range_of_the_like_atoms'_initial-state_shifts_from_this_one_eV": [0.0, 0.29], "correction_for_the_hole's_images_already_included_eV": 0.0}}, {"line": "Cu 2p3/2", "atom": "Cu6", "which_is": "surface Cu bonded to 9 Cu, and to N of the species", "atoms_like_it_with_itself": 2, "bond_lengths_ang": {"Cu": "2.49 to 2.65", "species N": [2.02]}, "height_over_the_clean_face's_outermost_heavy_atom_ang": 0.2, "binding_energy_eV": {"r²SCAN": 932.54, "RPBE": 932.56, "PBEsol": 932.57}, "shifts": [{"from": "the substrate's own line", "eV": {"r²SCAN": -0.26, "RPBE": -0.25, "PBEsol": -0.24}, "initial-state_part_in_r²SCAN_eV": -0.08, "final-state_part_in_r²SCAN_eV": -0.18}], "in_r²SCAN": {"bader_charge_without_and_with_the_hole_e": [0.2, 0.69], "correction_for_the_hole's_images_already_included_eV": 0.0}}], "agreement_of_the_functionals": {"shifts_whose_sign_they_agree_on": 5, "shifts_whose_sign_they_disagree_on": 0, "other_shifts_within_0.1_eV_of_zero_in_one_or_more": 1, "their_mean_span": "0.15 eV, or 17% of the shifts' mean size"}, "clean_face's_top_atoms'_binding_energies_in_r²SCAN_eV": ["Cu bonded to 9 Cu, 0.0 Å deep: 932.48", "Cu bonded to 12 Cu, 2.0 Å deep: 932.77"], "structure": {"about": "In Å, with z along the outward normal. The atoms with lines are numbered, and the rest of the species and the slab's nearest atoms follow.", "cell_ang": [[10.07, 0.0, 0.0], [-5.035, 8.721, 0.0], [0.0, 0.0, 22.0]], "atoms": ["Sb1 0.00 0.00 0.00", "N2 2.02 -1.22 -0.05", "C3 -2.04 2.45 0.56", "N4 0.73 1.27 1.42", "Cu5 -0.67 -1.18 -2.26", "Cu6 1.93 -1.18 -2.06", "C -3.12 0.34 0.59", "N -2.07 1.13 -0.05", "H -3.10 -0.69 0.22", "H -2.98 0.32 1.68", "H -4.12 0.75 0.38", "H -1.88 2.37 1.65", "H -2.98 2.99 0.39", "H -1.22 3.05 0.14", "C 1.86 -2.52 0.60", "C 3.14 -0.52 0.57", "H 2.72 -3.17 0.40", "H 0.96 -3.02 0.23", "H 1.77 -2.40 1.69", "H 3.25 0.48 0.14", "H 2.99 -0.41 1.65", "H 4.08 -1.06 0.41", "C 1.44 2.51 1.23", "C 0.52 0.94 2.80", "H 1.57 2.72 0.16", "H 2.44 2.48 1.69", "H 0.90 3.36 1.67", "H -0.02 -0.01 2.90", "H -0.07 1.71 3.33", "H 1.47 0.83 3.35", "Cu -1.98 1.08 -2.07", "Cu -1.89 -0.39 -4.25", "Cu -0.64 -2.59 -4.29", "Cu 3.15 -3.34 -2.29", "Cu 4.42 -1.15 -2.29", "Cu -3.16 -5.49 -2.26", "Cu -1.92 -3.33 -2.25", "Cu 0.64 -0.43 -4.25", "Cu 0.59 -3.34 -2.28", "Cu 3.13 1.07 -2.29", "Cu 4.40 -5.48 -2.29", "Cu -3.18 -1.16 -2.28", "Cu 0.63 1.07 -2.24", "Cu 1.87 -2.58 -4.26", "Cu 3.11 -0.42 -4.26", "Cu 1.85 -5.47 -2.29", "Cu 5.61 1.05 -2.29", "Cu -3.15 -2.60 -4.30", "Cu -0.66 1.74 -4.25"]}, "run_times": ["the ground state of a slab in VASP, in PBEsol and then RPBE and then r²SCAN (92 atoms): 2,483 s on 16 vCPUs (AMD EPYC).", "a core hole of a slab in VASP, in PBEsol and then RPBE and then r²SCAN, 6 runs (92 atoms): 3,241 to 4,457 s each on 16 vCPUs (AMD EPYC, Intel Xeon)."]}